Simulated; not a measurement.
{"what": "Modifying a surface, as before an etch: added HCl, on bare monoclinic WO₃(001)", "coverage": "4 HCl molecules in the cell, which is 3.7 per nm², or 2 for each (1×1) cell of the unreconstructed face", "series": "The coverage changes, through 1, 2, 3, 4 and 6 in the cell.", "method": "Plane-wave PAW DFT in our DFT code, with a smooth cutoff centred on 570 eV, a Γ-centred 2×2 mesh, a dipole correction, and Gaussian smearing of 0.02 eV, extrapolated to zero. Slabs and gases were relaxed in r²SCAN+rVV10. RPBE, rev-vdW-DF2 and HSE06 are single points on the r²SCAN+rVV10 structures and lattice, and of those only rev-vdW-DF2 has dispersion. The cell keeps the untreated lattice, so a modified layer can be strained. Energies have no zero-point, thermal or spin–orbit terms, and none is a barrier. Each slab's energy had a search for lower electronic states, spin-polarised ones included (a lighter one in HSE06). Each gas is the lowest of a few shapes, in each functional's own lowest spin, which needn't be the measured ground state.", "starting_surface": "W₃₂O₉₆, over 108.5 Å². The slab was cut from the bulk crystal, with 4 layers of octahedra, of which the lowest 2 are held. Half of the outer W keep their upright O. Its back is bare and relaxed. The crystal's relaxed lattice is up to 2.5% from the measured one (Acta Cryst. B 25, 1420), and the slab's W planes lie 3 to 4% further apart than in that relaxed crystal.", "search": "Basin hopping with short anneals, on the learned potentials PET-MAD-XS and PET-MAD-S (1.6), which have no spin, tried 7,961 structures, with the added atoms on the surface, in its bonds and beneath it. The lowest structures with other added elements were also tried here, first on a learned potential. The surface's own atoms could move, but none was added or lost. A structure didn't count if a molecule had come off (but for a hydride that hydrogen bonds hold), if two like added atoms had bonded, if one lay among the held atoms, or if it stood over 6 Å above the starting top. DFT calculated 17 of them and relaxed 12, with PET-MAD-S choosing the optimiser's steps. The lowest in this cell needn't be the real surface's form, nor one that it can reach.", "known_errors": "This surface's values haven't been checked against measurements. On elemental metals, r²SCAN+rVV10 overbound 14 measured adatoms by a mean 12% of their bonds (0.41 eV), and RPBE erred by 5%. Against nine measured enthalpies of reactions among main-group gases, the bare electronic energies were off by a mean 2% (0.16 eV) in r²SCAN+rVV10, 8% in RPBE, 5% in rev-vdW-DF2 and 2% in HSE06. Against four of tungsten's fluorides, which also lack spin–orbit coupling, r²SCAN+rVV10 overbound by a mean 7% (0.9 eV). Removal energies haven't been checked against measurements, and aren't etch rates. They can jump by several eV between coverages, with how well the hole heals. Of about 1,600 whose remaining atoms another calculation also reached, a fifth were over 10% lower with the rest in its lowest known form. RPBE's removal energies can be far below the others'. In one test each on Si, TiN and HfO₂, relaxing the slabs in RPBE at its own volume raised them by 1, 5 and 19% (up to 0.65 eV), which closed under a fifth of that difference. A second search, twice as hard and from another seed, ended over 0.05 eV a cell above or below the first in 3 of 78 plain overlayers, and in 33 of 76 rebuilt layers. Those 33 differed by a median 3% of the mean reaction energy (0.04 eV), and four by over 10%. On the same structures and one k-point, VASP differed from our DFT code by a mean 0.7% in both 173 reaction energies (0.01 eV) and 100 removal energies (0.03 eV).", "lowest_structure_in_r²SCAN+rVV10": "The added atoms lie on the surface, and break none of its back bonds. Still whole: 0 of the 4 HCl.", "reaction_energies_eV (negative is downhill)": [{"reaction": "HCl(g) → HCl(surface, split or whole)", "mean_from_the_starting_surface": {"r²SCAN+rVV10": -0.93, "RPBE": 0.11, "rev-vdW-DF2": -0.75, "HSE06": -0.43}, "methods_on_its_sign": "they disagree, though the two with dispersion agree", "mean_from_3_to_4_in_the_cell": {"r²SCAN+rVV10": -0.95, "RPBE": 0.3, "rev-vdW-DF2": -0.74, "HSE06": -0.37}}], "taking_off_an_atom": {"about": "The energy to take one atom of the surface into the gas, alone or with ligands from within 5 Å. PET-MAD-S ranked up to 12 unlike atoms that have enough within that reach, mostly with only their own and the nearest others, and DFT relaxed what the easiest of those left behind. That had no further search, so each value is an upper bound on its reaction's energy in this cell. A lone atom was taken from a modified site. Bonds and moves are net changes, since a like atom can drop into the hole. Only these products were tried.", "from_this_surface": [{"leaves_as": "WO₂Cl₂(g)", "its_unpaired_electrons_in_r²SCAN+rVV10": 0, "energy_eV": {"r²SCAN+rVV10": 4.14, "RPBE": 0.61, "rev-vdW-DF2": 3.47, "HSE06": 2.51}, "methods_on_the_sign": "they agree", "bonds_cut": {"W–O": 6, "W–Cl": 2}, "net_bonds_gained_by_the_rest": {"W–O": 1}, "its_ligands": "It had 2 of its 4 ligands, and took 2 from other atoms.", "atoms_tried": 2, "largest_move_of_the_rest_Å": 2.95}, {"leaves_as": "H₂O(g)", "its_unpaired_electrons_in_r²SCAN+rVV10": 0, "energy_eV": {"r²SCAN+rVV10": 2.38, "RPBE": 1.21, "rev-vdW-DF2": 2.12, "HSE06": 1.9}, "methods_on_the_sign": "they agree", "bonds_cut": {"W–O": 2, "O–H": 2}, "net_bonds_gained_by_the_rest": {"W–Cl": 1}, "its_ligands": "It had none of its 2 ligands, and took 2 from other atoms.", "atoms_tried": 8, "largest_move_of_the_rest_Å": 2.09}]}, "the_modified_layer": {"about": "All in r²SCAN+rVV10, as means over each group. For the surface's own atoms, two numbers are the values before and after the modification. Bonds are judged by distance. A back bond joins two of the starting surface's atoms, other than H and terminal groups, and counts as broken once it's 25% longer or another atom has gone into it. ICOHP (more negative for a stronger covalent bond, and not a bond energy) and the bond order ICOBI come from our DFT code's own, still provisional projection, and compare only between bonds of the same elements. Bader's charges are left out where their basins are in doubt. Löwdin's depend on the projection, and show only trends.", "added_atoms": [{"atoms": "4 Cl, bonded to 1 W", "height_over_those_Å": 2.46, "Bader_charge_e": -0.58, "Löwdin_charge_e": -0.37, "Cl–W": {"length_Å": 2.475, "ICOHP_eV": -3.37, "ICOBI": 0.53}}, {"atoms": "4 H, bonded to 1 O", "height_over_those_Å": 0.31, "Bader_charge_e": 0.64, "Löwdin_charge_e": 0.39, "H–O": {"length_Å": 1.004, "ICOHP_eV": -8.59, "ICOBI": 0.66}}], "lowest_and_highest_added_atom_over_the_starting_top_Å": [-0.01, 0.02], "mean_distance_to_the_nearest_like_added_atom_Å": {"H": 4.84, "Cl": 4.86}, "the_surface's_atoms": [{"atoms": "4 O, bonded to 1 H of the added atoms", "rise_Å": -0.29, "Bader_charge_e": [-0.79, -1.07], "change_of_Löwdin_charge_e": -0.14}, {"atoms": "4 W, bonded to 1 Cl of the added atoms", "rise_Å": -0.05, "Bader_charge_e": [3.13, 3.11], "change_of_Löwdin_charge_e": -0.11, "back_bonds_an_atom": {"before": 5.0, "kept": 5.0}, "kept_back_bonds": {"to": "O", "length_Å": [1.851, 1.891], "ICOHP_eV": [-7.78, -7.23], "ICOBI": [1.023, 0.937]}}], "broken_back_bonds_in_the_cell": 0}, "levels_eV": {"about": "The edges are the highest filled and lowest empty levels on the mesh, from the vacuum over the top face. The whole slab's are often states of its untreated back, so the upper half's take only levels with a third or more of their weight above about the starting slab's middle, and can jump by 1 eV or more as a level crosses that share. They are a thin slab's, which may be surface states, and aren't the bulk's ionisation energy or electron affinity.", "edges": {"r²SCAN+rVV10": {"before": {"whole_slab": [-8.25, -6.91], "upper_half": [-8.25, -6.83]}, "after": {"whole_slab": [-8.27, -7.41], "upper_half": [-8.27, -6.61]}}, "HSE06": {"before": {"whole_slab": [-9.0, -6.79], "upper_half": [-9.0, -6.71]}, "after": {"whole_slab": [-8.91, -7.33], "upper_half": [-8.91, -6.5]}}}, "rise_of_the_vacuum_level_over_the_held_atoms'_potential": {"r²SCAN+rVV10": 0.48, "RPBE": 0.49, "rev-vdW-DF2": 0.41, "HSE06": 0.53}}, "other_structures": {"others_that_r²SCAN+rVV10_relaxed_to_within_0.01_to_0.2_eV_a_cell": 8, "some_with_other_sites_or_bonds (which needn't be the next lowest)": [{"r²SCAN+rVV10_energy_above_this_one_eV_a_cell": 1.25, "added_atoms": "4 H bonded to 1 O; 3 Cl bonded to 1 W; 1 Cl bonded to 2 W. Broken bonds of the surface's own: 4. New ones: 1."}]}, "structure": {"about": "Relaxed in r²SCAN+rVV10, in Cartesian Å, and without its 100 deepest atoms.", "cell": [[10.416, 0.0, 0.0], [-0.042, 10.416, 0.0], [0.0, 0.0, 35.0]], "added": ["H 5.81 7.89 17.87", "H 0.63 2.69 17.87", "H 0.99 7.52 17.86", "H 6.22 2.31 17.86", "Cl 4.42 6.50 17.84", "Cl 9.65 1.30 17.84", "Cl 9.97 6.14 17.83", "Cl 4.78 0.93 17.83"], "others": ["O 6.52 8.54 17.56", "O 1.33 3.33 17.56", "O 1.60 8.25 17.54", "O 6.83 3.04 17.54", "O 2.79 10.24 15.99", "O 8.02 5.03 15.99", "O 7.94 10.30 15.92", "O 2.75 5.09 15.92", "W 1.65 8.88 15.84", "W 6.88 3.67 15.84", "W 7.07 8.74 15.84", "W 1.88 3.53 15.84", "O 0.11 9.80 15.82", "O 5.34 4.59 15.82", "O 8.48 7.65 15.81", "O 3.29 2.44 15.81", "W 4.32 6.29 15.38", "W 9.55 1.08 15.38", "W 9.67 6.07 15.38", "W 4.49 0.86 15.38", "O 5.39 9.75 15.34", "O 0.20 4.54 15.34", "O 3.20 7.70 15.33", "O 8.43 2.49 15.33", "O 5.88 7.19 15.32", "O 0.69 1.98 15.32", "O 0.64 7.22 15.25", "O 5.87 2.01 15.25"]}, "run_times": ["r²SCAN+rVV10 relaxation of the starting surface in our DFT code, with other functionals' single points (128 atoms): 674 s on 16 vCPUs (AMD EPYC).", "r²SCAN+rVV10 relaxations of a gas in our DFT code, with other functionals' single points, 3 runs (2 to 5 atoms): 291 to 800 s each on 8 vCPUs (AMD EPYC, Intel Xeon).", "relaxations with the treatment undone, on the learned potential PET-MAD-S (1.6): 70 s on 16 vCPUs (Intel Xeon 6975P-C).", "HSE06 single points in our DFT code, from r²SCAN+rVV10's states, 2 runs (128 to 136 atoms): 51 to 128 s each on one H100.", "basin hopping on the learned potentials PET-MAD-XS and PET-MAD-S (1.6), 2 runs (136 atoms): 2,596 to 2,839 s each on 16 vCPUs (AMD EPYC).", "r²SCAN+rVV10 relaxations of a coverage's candidates in our DFT code, with other functionals' single points, 2 runs (136 atoms): 2,072 to 7,129 s each on 16 vCPUs (Intel Xeon, Intel Xeon 6975P-C).", "relaxations with a learned potential, and not DFT, 2 runs (136 atoms): 2 s each on one shared H100.", "r²SCAN+rVV10 relaxations of the surfaces that products leave behind, in our DFT code, with other functionals' single points (133 atoms): 3,818 s on 16 vCPUs (AMD EPYC)."]}